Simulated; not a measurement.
{"formula": "Ca2Zr3O8", "space_group": "C2/m", "property": "point defect", "of": {"defect": "Nb on Zr's site", "site": ["Zr", "4h", 0, 0.2639, 0.5]}, "method": {"name": "HSE06 supercell at one k-point, with the atoms held where r²SCAN left them after a search in PBEsol, and corrected for its size", "program": "VASP 6.6.1, with our DFT code for the band gap and the permittivities, and pydefect 0.10.1 for the correction"}, "notes": ["VASP then ran HSE06 on four of the defect's structures and on the perfect cell, with the atoms held. Those are the states that were stable in r²SCAN or might become so, with any other spin that lay lowest in PBEsol but that neither of the two could hold, and the hybrid hasn't tested any other charge. The valence-band top is the perfect cell's highest level, moved by r²SCAN's step from its k-point to the true top, and the gap of 5.4 eV is HSE06's by our DFT code.", "Where Nb has a partly filled d or f shell, its levels are less sure, since its structures and spins come from semilocal functionals, and a hybrid too can misplace such a shell.", "Each charge's spin was chosen at a k-point that splits degenerate levels, and in PBEsol unless another came close there, so a higher one may be the true one. Only the nearest neighbours are listed, so longer bonds may be left out.", "The remaining notes are on the crystal's structure and ground state.", "The gap in r²SCAN is typically 20 to 30% too narrow, by our tests."], "caution": "Some of these results are doubtful; see the notes after them.", "structure": {"cell": {"a": 11.301, "b": 6.514, "c": 5.422, "beta": 111.2}, "sites": [["Ca", "4i", 0.2799, 0, 0.849], ["Zr", "2a", 0, 0, 0], ["Zr", "4h", 0, 0.2639, 0.5], ["O", "4i", 0.1017, 0, 0.4138], ["O", "4i", 0.3968, 0, 0.5687], ["O", "8j", 0.1109, 0.2185, 0.8974]], "relaxed_in": "r²SCAN", "starting_structure": "a calculated one from the Open Quantum Materials Database"}, "values": {"host_band_gap_eV": 5.39, "stable_charges": [1, 0, -1], "transition_levels": [{"charges": "+1/0", "above_valence_band_eV": 4.11, "below_conduction_band_eV": 1.29}, {"charges": "0/-1", "above_valence_band_eV": 4.78, "below_conduction_band_eV": 0.62}]}, "ground_state": {"method": "r²SCAN", "program": "our DFT code", "energy_above_hull_meV_per_atom": 59, "magnetic_order": "none"}, "notes_on_the_results": {"notes": ["Charges from +1 to −3 were calculated, in a supercell of 65 atoms whose images lie 9.7 Å apart. There, at one mean-value k-point, away from Γ, VASP relaxed 21 defect structures with PBEsol, and then, with r²SCAN, the best at each charge that the defect held. A relaxation stops, often at its first step in the second functional, once it is predicted to gain under 4 meV more in the first or 8 meV in the second, and that gain is counted. One that runs out of steps may have up to 50 meV left. The size correction (after Kumagai and Oba) uses a static permittivity of 10.7 to 19.2 by axis. Of two sites it is on the one that is lowest at a charge of +1, by 0.10 eV in PBEsol. Its other charges were started only there, and on another site its levels may differ.", "As the Fermi level rises through the gap, the defect's charge goes from +1 to 0, then −1. (+1/0) lies 4.11 eV above the valence-band top and 1.29 eV below the conduction-band bottom. (0/−1) lies 4.78 eV above the valence-band top and 0.62 eV below the conduction-band bottom.", "Counting from the valence-band top, the study from r²SCAN's energies, in the same gap, has (+1/0) at 4.19 eV; (0/−1) at 4.72 eV; (−1/−2) at 5.25 eV.", "At a charge of +1, it has 6 O at 1.94 to 2.15 Å, where Zr had 6 O at 2.04 to 2.21 Å. At a charge of 0, with one unpaired electron and 83% of the atoms' spin on one Nb, it has 6 O at 2.01 to 2.26 Å, where Zr had 6 O at 2.04 to 2.21 Å. At a charge of −1, with two unpaired electrons and 84% of the atoms' spin on one Nb, it has 6 O at 2.08 to 2.28 Å, where Zr had 6 O at 2.04 to 2.21 Å.", "In r²SCAN another spin lay about as low at a charge of −2. The hybrid may not have been run with that spin, so such a charge may be more stable than it seems here.", "HSE06 often makes so wide a gap too narrow, by a few tenths of an eV or, in the widest, by over 2 eV, so levels may lie further from one edge or both than is given, and one just inside the true gap may be missed.", "The remaining notes are on the crystal's structure and ground state.", "Learned potentials relaxed some other structures of this formula and put them higher, and DFT didn't calculate them, so one may still be lower."], "on_the_method": {"known_error": "Twenty donors' levels were 0.13 eV from measured ones on average, but the eight deeper than 0.1 eV were 0.3 off and the worst 1.2."}}, "run_times": {"this_property": ["Our DFT code, r²SCAN single point (13 atoms, 60 k-points): 6 s on 4 vCPUs (Intel Xeon Platinum 8488C).", "Our DFT code, HSE06 single point with band energies (13 atoms, 30 k-points, bands at 6 k-points): 40 s on 16 vCPUs (AMD EPYC).", "Our DFT code, r²SCAN single point with band energies (13 atoms, 135 k-points, bands at 4 k-points): 13 s on 4 vCPUs (Intel Xeon 6975P-C).", "Our DFT code, r²SCAN DFPT Γ-point phonons, permittivity and Born charges with their ground state (13 atoms, 60 k-points, further k-points of its own for the field's response): 16 s on 16 vCPUs (AMD EPYC).", "pydefect, finite-size charge corrections, 27 runs: 1 to 3 s each on 4 vCPUs (AMD EPYC), summing to 64 s.", "Its runs, timed or not, include those on the perfect crystal, and the semilocal search for the defect's structures."]}}